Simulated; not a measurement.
{"formula": "AgZnGaF6", "space_group": "P-31c", "property": "elastic stiffness", "method": {"name": "r²SCAN, from the stresses under strains of about 1% with the atoms relaxed, at 0 K", "program": "dft", "known_error": "In our tests of r²SCAN on semiconductors and insulators without moments, the bulk modulus was typically 6% from the measured one (167 crystals), and the shear modulus 4%, mostly too high (57)."}, "notes": ["The constants are the independent ones, in Voigt's notation, with x along a and y in the plane of a and b.", "The first three moduli are a polycrystal's, as Hill's means of Reuss's and Voigt's bounds, and they give the sound speeds and the Debye temperature. The hydrostatic bulk modulus is a single crystal's, in the limit of zero pressure. The minimum conductivity is Cahill's estimate of what vibrations alone would carry in the same solid fully disordered, at high temperature, and isn't the crystal's.", "An elastically stable crystal can still have unstable vibrations.", "The remaining notes are on the crystal's structure and ground state.", "r²SCAN puts Cu's and Ag's filled d levels too high, so such a compound's gap is typically 1 to 2 eV too narrow, and can close."], "caution": "Some of these results are doubtful; see the notes after them.", "structure": {"cell": {"a": 5.252, "c": 10.24}, "sites": [["Ag", "2b", 0, 0, 0], ["Zn", "2c", "1/3", "2/3", 0.25], ["Ga", "2d", "2/3", "1/3", 0.25], ["F", "12i", 0.019, 0.3823, 0.6467]], "relaxed_in": "r²SCAN", "starting_structure": "a calculated one from the Alexandria database"}, "values": {"bulk_modulus_GPa": 57.3, "shear_modulus_GPa": 17.0, "young_modulus_GPa": 46.3, "poisson_ratio": 0.37, "elastically_stable": true, "elastic_constants_GPa": {"C11": 117, "C12": 72.8, "C13": 41.6, "C33": 49.6, "C44": 14.7, "C15": 6.6}, "density_g_per_cm3": 4.85, "hydrostatic_bulk_modulus_GPa": 48.6, "bulk_modulus_bounds_GPa": [48.6, 66.1], "shear_modulus_bounds_GPa": [15.2, 18.7], "universal_anisotropy_index": 1.5, "bulk_over_shear_modulus": 3.38, "young_moduli_along_x_y_z_GPa": [57.7, 57.7, 31.3], "linear_compressibilities_along_x_y_z_per_TPa": [1.35, 1.35, 17.9], "longitudinal_sound_speed_km_per_s": 4.06, "transverse_sound_speed_km_per_s": 1.87, "mean_sound_speed_km_per_s": 2.11, "debye_temperature_K": 263, "minimum_lattice_thermal_conductivity_W_per_m_K": 0.76}, "ground_state": {"method": "r²SCAN", "program": "dft", "energy_above_hull_meV_per_atom": 20, "magnetic_order": "none"}, "notes_on_the_results": {"notes": ["The crystal is so anisotropic that its polycrystal's bulk modulus, and what follows from that, is only a rough guide."]}, "run_times": {"this_property": ["r²SCAN relaxation in a fixed cell for the elastic constants, 5 runs (18 atoms, 75 k-points): from 6 s (1 step) to 18 s (4 steps) on 16 vCPUs (AMD EPYC), summing to 68 s."]}}